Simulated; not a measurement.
{"formula": "KNpVCl6", "space_group": "P-31c", "property": "Mössbauer parameters", "of": {"nucleus": "237Np"}, "method": {"name": "r²SCAN", "program": "dft", "known_error": "In our tests its isomer shifts missed 6 measured ones by 6 mm/s on average, of a range of 92."}, "notes": ["The parameters are for atoms at rest. They are calculated with harder PAW data than usual. Velocities are for the γ ray of 59.54 keV. They are calculated without the U, on the structure and in the magnetic order that r²SCAN+U gave. The coupling is eQVzz, for the ground level's tabulated quadrupole moment Q of +3886 mb (Stone, IAEA, INDC(NDS)-0833, 2021).", "The isomer shift is against NpAl₂, from the density at the nucleus by a straight line that is fitted to the measured shifts of 6 sites. So few sites, of which only one is in a metal, make the known error itself unsure. The one of Np(VI) was missed by 16 mm/s when it was left out of the fit. We haven't compared this nucleus's calculated couplings with measured ones.", "Spin–orbit coupling is left out, which can move the gradients at and beside Np. In our tests it moved some heavy elements' by next to nothing, and Bi's in Bi₂Se₃ by over half.", "The gradients are those of the magnetic state, whose order, uneven filling of the orbitals or slight distortion can give a site a gradient or an asymmetry that the structure's symmetry forbids.", "The remaining notes are on the crystal's structure and ground state.", "The ground state's moments on neptunium are the spins alone, without the orbital moments that spin–orbit coupling brings. The real moments on neptunium, and their order, may be quite different, or they may vanish.", "In our tests on five chlorides and bromides, the gap in r²SCAN with a U was up to 1.5 eV too narrow.", "r²SCAN+U can choose the wrong magnetic order, or give one to a crystal that really has none."], "caution": "The crystal's structure or ground state is in some doubt; see the notes after the results.", "structure": {"cell": {"a": 6.796, "c": 13.743}, "sites": [["K", "2b", 0, 0, 0], ["Np", "2c", "1/3", "2/3", 0.25], ["V", "2d", "2/3", "1/3", 0.25], ["Cl", "12i", 0.0272, 0.3768, 0.6409]], "relaxed_in": "r²SCAN+U (U = 1 eV on Np and 1 eV on V)", "starting_structure": "a calculated one from the Alexandria database"}, "values": {"sites": {"Np": {"isomer_shift_mm_per_s": 29, "quadrupole_coupling_mm_per_s": null}}}, "ground_state": {"method": "r²SCAN+U", "program": "dft", "energy_above_hull_meV_per_atom": 49, "magnetic_order": "ferromagnetic", "kind_of_order_is_decided_in_this_method": false}, "notes_on_the_results": {"notes": ["At Np the calculation gives a quadrupole coupling eQVzz of +9.78 mm/s, from Vzz = +5.00 along c and η = 0, with Vzz in 10²¹ V/m².", "No quadrupole coupling is given as a value, since the f shell may be partly filled, and this calculation can't be relied on for which of its orbitals are filled.", "No hyperfine field is given, since at Np it usually comes mostly from the 5f electrons' orbital moment, which needs spin–orbit coupling.", "The remaining notes are on the crystal's structure and ground state.", "The magnetic order is undecided, since the lowest states are too close to rank with confidence.", "The electrons with a U may settle in several states, and this is the lowest that a search found in this cell."]}, "run_times": {"this_property": ["r²SCAN single point (18 atoms, 32 k-points, spin-polarised): 66 s on 4 vCPUs (Intel Xeon).", "r²SCAN single point (18 atoms, 75 k-points, spin-polarised): 35 s on 16 vCPUs (AMD EPYC).", "r²SCAN single point with electric field gradients (18 atoms, 75 k-points, spin-polarised, 800 eV cutoff): 41 s on 16 vCPUs (AMD EPYC).", "Together these used 25 vCPU-minutes."]}}